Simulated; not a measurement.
{"formula": "Pd13P2", "space_group": "P-1", "property": "plasma frequency and Fermi velocity", "method": {"name": "r²SCAN", "program": "The DFT code and BoltzTraP2 26.3.1", "known_error": "In our tests on 28 metals, its plasma frequencies missed the measured ones by 13% in the median and were mostly too high, most of all in the magnets Fe and FeSn, at 1.7 and 2.6 times the measured."}, "notes": ["BoltzTraP2 interpolated the bands from 10452 irreducible k-points. The sums over the Fermi surface are at 300 K, without spin–orbit coupling. The plasma frequency is Drude's, unscreened. All electrons are taken to have one mean free path λ, which isn't calculated. Correlations that make electrons heavier are left out."], "structure": {"cell": {"a": 4.835, "b": 6.485, "c": 7.734, "alpha": 107.64, "beta": 91.24, "gamma": 99.26}, "sites": [["Pd", "1a", 0, 0, 0], ["Pd", "2i", 0.0765, 0.4404, 0.2958], ["Pd", "2i", 0.2191, 0.9061, 0.5634], ["Pd", "2i", 0.2256, 0.3964, 0.9334], ["Pd", "2i", 0.3202, 0.7971, 0.1952], ["Pd", "2i", 0.3661, 0.3528, 0.5839], ["Pd", "2i", 0.4548, 0.7771, 0.849], ["P", "2i", 0.1969, 0.1214, 0.3135]], "relaxed_in": "r²SCAN", "starting_structure": "a calculated one from the Alexandria database"}, "values": {"plasma_frequency_eV": 3.14, "rms_fermi_velocity_1e5_m_per_s": 3.67, "resistivity_times_mean_free_path_1e-16_ohm_m2": 19.5, "lowest_plasma_frequency_eV": 2.81, "highest_plasma_frequency_eV": 3.4, "resistivity_times_mean_free_path_along_best_axis_1e-16_ohm_m2": 17.0, "resistivity_times_mean_free_path_along_worst_axis_1e-16_ohm_m2": 24.1}, "ground_state": {"method": "r²SCAN", "program": "dft", "energy_above_hull_meV_per_atom": 41, "magnetic_order": "none"}, "notes_on_the_results": {"notes": ["The plasma frequency is 3.40 eV at 27° from [1−11], 3.19 at 16° from [10−1] and 2.81 at 24° from [011], with a root mean square of 3.14. On their own k-mesh, these sums have 0.43 states per eV and atom at the Fermi level.", "The resistivity times λ is 17.0 × 10⁻¹⁶ Ω m² at 16° from [1−11], 18.8 at 17° from [10−1] and 24.1 at 22° from [111], with a harmonic mean of 19.5."]}, "run_times": {"this_property": ["r²SCAN single point with band energies, 30 runs (15 atoms, 240 k-points): from 29 s (bands at 320 k-points) to 2.8 min (bands at 653 k-points) on 16 vCPUs, summing to 32 min.", "BoltzTraP2, band interpolation and Boltzmann transport, 3 runs (15 atoms, 8 bands): from 2 s (170 irreducible k-points) to 10 s (1,302 irreducible k-points) on 4 vCPUs (AMD EPYC), summing to 15 s.", "BoltzTraP2, band interpolation and Boltzmann transport, 2 runs (15 atoms, 8 bands): 49 s (3,782 irreducible k-points) and 5.4 min (10,452 irreducible k-points) on 32 vCPUs (AMD EPYC).", "Together these used 12 vCPU-hours."]}}